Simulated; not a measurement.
{"formula": "SrLaAg10", "space_group": "Pmmm", "property": "Bader charges", "method": {"name": "r²SCAN, with Bader's analysis of the density", "program": "our DFT code", "known_error": "In our tests on over 100 crystals, our DFT code's and VASP's mean charges of an element differed by 0.01 e in the median, and by about 0.3 e at most, in perchlorates, where our DFT code's match a calculation with all the electrons."}, "notes": ["Sites are numbered by element in the order of the structure's list, and are given only where an element's atoms differ by 0.05 e or more.", "A Bader charge is not an oxidation state: in a salt it's usually smaller, and in an alloy it also counts how the atoms share the space.", "Our own script averages the atoms' charges, and gives any maximum of the density on a bond between two like atoms of a non-metal or metalloid to those atoms.", "Electrons between the atoms, as in an electride, count as an atom's unless the density has a maximum there."], "values": {"mean_charges_e": {"Sr": 1.43, "La": 1.59, "Ag": -0.3}, "charges_of_unlike_sites_e": {"Ag1": -0.26, "Ag2": -0.28, "Ag3": -0.35, "Ag4": -0.34, "Ag5": -0.27}, "mean_basin_volumes_Å3": {"Sr": 20.3, "La": 24.4, "Ag": 21.2}}, "structure": {"cell": {"a": 4.628, "b": 5.669, "c": 9.796}, "sites": [["Sr", "1a", 0, 0, 0], ["La", "1g", 0, 0.5, 0.5], ["Ag", "1d", 0.5, 0, 0.5], ["Ag", "1f", 0.5, 0.5, 0], ["Ag", "2q", 0, 0, 0.3352], ["Ag", "2r", 0, 0.5, 0.1684], ["Ag", "4v", 0.5, 0.2528, 0.2535]], "relaxed_in": "r²SCAN", "starting_structure": "a calculated one from the Alexandria database"}, "ground_state": {"method": "r²SCAN", "program": "our DFT code", "energy_above_hull_meV_per_atom": 20, "magnetic_order": "none"}, "run_times": {"this_property": ["Our DFT code, r²SCAN single point with Bader charges (12 atoms, 336 k-points): 88 s on 4 vCPUs (Intel Xeon)."]}}